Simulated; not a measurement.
{"formula": "Nd3NbO7", "space_group": "Pnma", "property": "lattice thermal conductivity", "of": {"temperature_K": 600}, "method": {"name": "the phonons' Boltzmann equation with three-phonon, four-phonon and isotope scattering, and wave-like tunnelling between branches, on forces from r²SCAN", "program": "Our DFT code, phono3py 4.13 and FourPhonon 1.3, with our own scripts for the force constants", "known_error": "In our test of r²SCAN near 300 K on 7 crystals with such strongly damped phonons, it was typically a factor of 1.4 from the measured value, and mostly too low."}, "notes": ["The crystal is taken as perfectly ordered, and any mixing of its elements on one kind of site, as in a solid solution, would usually lower the conductivity, and greatly if their masses differ widely.", "The conductivity is a mean over directions, for the perfect lattice as it is at 0 K, whether or not that survives to this temperature.", "The force constants were fitted to the forces in 36 randomly displaced supercells, with Born charges found by perturbation theory in our DFT code with r²SCAN.", "The strongest bonds set the cubic forces' share, which says little of a loosely held atom.", "The carriers' medians are weighted by the heat that each mode carries, and that of the free path needn't be the product of the other two. These medians follow whichever modes still carry the heat, so more scattering can raise them.", "Branches are counted from the lowest at each wavevector.", "The phonons' mesh has 125 wavevectors, and a listed mode's share of the heat is that of all its equivalent wavevectors together. The modes nearest Γ also stand for the longer waves that the mesh misses, so their shares, and those of the lowest frequencies, depend on the mesh. The four-phonon rates are sampled at random, so the lifetime and share of a mode that is scattered mostly that way can be far off.", "Tunnelling between branches is in the conductivity, and is left out of the shares of the heat and of the medians.", "The 4f levels of Nd, which scatter phonons and hold heat in a real crystal, are left out.", "An element's sites are numbered in the order in which the structure lists them.", "Wavevectors q are in the reciprocal axes of the conventional cell.", "Our tests of these vibrations against measurement had no crystal with a partly filled 4f shell in the core.", "The remaining notes are on the crystal's structure and ground state.", "Nd is calculated as trivalent, with its 4f electrons held in the core, so their moment and levels are left out. Its PAW file is pslibrary's, regenerated with an added f projector that was set by agreement with VASP.", "The gap in r²SCAN is usually too narrow, but the 4f levels that are left out, above all Pr's and Tb's, can really lie inside a wide gap, and make the real one narrower still."], "caution": "Some of these results are doubtful; see the notes after them.", "structure": {"cell": {"a": 7.61, "b": 10.947, "c": 7.678}, "sites": [["Nd", "4c", 0.0125, 0.25, 0.2069], ["Nd", "8d", 0.2497, 0.5246, 0.046], ["Nb", "4c", 0.0038, 0.25, 0.7468], ["O", "4c", 0.2465, 0.25, 0.671], ["O", "8d", 0.0365, 0.1275, 0.9474], ["O", "8d", 0.0435, 0.615, 0.4064], ["O", "8d", 0.2438, 0.6176, 0.7723]], "relaxed_in": "r²SCAN", "starting_structure": "a calculated one from the Materials Project"}, "values": {"conductivity_W_per_m_K": 1.7, "conductivity_by_axis_W_per_m_K": {"a": 1.9, "b": 1.7, "c": 1.4}, "isotopically_pure_conductivity_W_per_m_K": 1.7, "conductivity_in_100_nm_grains_W_per_m_K": 1.6, "conductivity_by_axis_within_one_100_nm_grain_W_per_m_K": {"a": 1.8, "b": 1.5, "c": 1.4}, "frequency_below_which_heat_is_carried_in_100_nm_grains_cm-1": {"50%": 70, "90%": 352}, "percent_of_heat_by_the_lowest_three_branches_in_100_nm_grains": 36, "lattice_thermal_diffusivity_mm2_per_s": 0.63, "isochoric_heat_capacity_MJ_per_m3_K": 2.68, "heat_carriers": {"median_free_path_nm": 4.4, "median_speed_km_per_s": 2.5, "median_lifetime_ps": 1.9, "percent_of_heat_capacity_that_carries_half_the_heat": 0.72}, "frequency_below_which_heat_is_carried_cm-1": {"50%": 57, "90%": 316}, "percent_of_heat_by_frequency_cm-1": {"0 to 100": 69, "100 to 200": 17, "200 to 300": 4, "300 to 400": 3, "400 to 500": 2, "500 to 600": 2, "over 600": 4}, "percent_of_heat_by_branch": {"1": 19, "2": 14, "3": 9, "4": 12, "5": 1, "6": 2, "7 to 132": 42}, "modes_that_carry_the_most_heat": [{"branch": 1, "at": "q = (0, 0, 1/5)", "equivalent_wavevectors": 2, "frequency_cm-1": 26, "speed_km_per_s": 2.9, "lifetime_ps": 24, "percent_of_heat": 4.9}, {"branch": 3, "at": "q = (0, 1/5, 0)", "equivalent_wavevectors": 2, "frequency_cm-1": 38, "speed_km_per_s": 6.2, "lifetime_ps": 8.0, "percent_of_heat": 4.6}, {"branch": 1, "at": "q = (1/5, 0, 0)", "equivalent_wavevectors": 2, "frequency_cm-1": 26, "speed_km_per_s": 2.8, "lifetime_ps": 19, "percent_of_heat": 3.8}, {"branch": 4, "at": "q = (1/5, 0, 0)", "equivalent_wavevectors": 2, "frequency_cm-1": 50, "speed_km_per_s": 5.0, "lifetime_ps": 5.7, "percent_of_heat": 3.7}, {"branch": 2, "at": "q = (0, 1/5, 0)", "equivalent_wavevectors": 2, "frequency_cm-1": 24, "speed_km_per_s": 3.8, "lifetime_ps": 17, "percent_of_heat": 3.6}, {"branch": 2, "at": "q = (1/5, 1/5, 0)", "equivalent_wavevectors": 4, "frequency_cm-1": 33, "speed_km_per_s": 2.9, "lifetime_ps": 10, "percent_of_heat": 3.4}, {"branch": 4, "at": "q = (1/5, 1/5, 0)", "equivalent_wavevectors": 4, "frequency_cm-1": 65, "speed_km_per_s": 4.9, "lifetime_ps": 2.7, "percent_of_heat": 2.5}, {"branch": 2, "at": "q = (1/5, 0, 0)", "equivalent_wavevectors": 2, "frequency_cm-1": 34, "speed_km_per_s": 3.7, "lifetime_ps": 7.3, "percent_of_heat": 2.5}], "heat_capacity_weighted_anharmonic_linewidth_percent_of_frequency": 7.6, "cubic_forces_at_classical_thermal_displacements_percent_of_harmonic": 21, "four_phonon_percent_of_heat_carrying_phonons_scattering": 19, "tunnelling_percent_of_conductivity": 48}, "ground_state": {"method": "r²SCAN", "program": "our DFT code", "energy_above_hull_meV_per_atom": 0, "magnetic_order_without_4f_moments": "none"}, "notes_on_the_results": {"notes": ["The conductivity would be 15% higher without four-phonon scattering, and unchanged in the relaxation-time approximation.", "Our own correction for the longest sound waves, which phono3py's mesh samples poorly, gives 8% of the conductivity.", "The grains' walls are taken to scatter every phonon. The conductivity in grains includes 0.81 W/(m K) of tunnelling, which was calculated again with the walls' scattering added to the modes' widths. The values by axis within one grain include tunnelling.", "Tunnelling isn't calculated again for the mean values without four-phonon scattering and with one isotope of each element, but is held at 0.81 W/(m K).", "By the fitted force constants, the lowest optical mode at Γ is 35 cm⁻¹, with 54% of its kinetic energy on O (39% on O3) and 45% on Nd (31% on Nd2 and 14% on Nd1); and the lowest mode of the waves that double the cell, at q = (1/2, 1/2, 1/2), is 41 cm⁻¹, moving the atoms mostly along c, with 62% of its kinetic energy on Nd (48% on Nd1 and 13% on Nd2), 24% on O (14% on O3) and 14% on Nb. Under 40 cm⁻¹ the fit can be off by tens of cm⁻¹, and can hide a weak instability. A mode can be low because its atoms are heavy, so these shares needn't show which atom is held most loosely.", "At 600 K its phonons are strongly damped. Heat then also shifts their frequencies, which is left out, and can change the value by a third or more.", "A separate calculation of its harmonic spectrum, by frozen waves, found no imaginary mode at its own wavevectors."]}, "run_times": {"this_property": ["Drawing of randomly displaced supercells: 3 s on 4 vCPUs (AMD EPYC).", "Our DFT code, r²SCAN single point, 40 runs: from 16 s (220 atoms, 1 k-point) to 3.5 min (220 atoms, 4 k-points) on 16 vCPUs, summing to 40 min.", "Our DFT code, r²SCAN DFPT permittivity and Born charges with their ground state (44 atoms, 3×3×3 k-mesh, 4×4×4 k-mesh for the field's response in a reduced basis): 10 min on 16 vCPUs (Intel Xeon).", "phono3py and FourPhonon, phonon Boltzmann transport with three-phonon scattering and randomly sampled four-phonon processes, after a fit of force constants to given forces (44 atoms, 125 three-phonon q-points): 7.6 min on 16 vCPUs (AMD EPYC).", "Together these used 16 vCPU-hours."]}}